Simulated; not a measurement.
{"formula": "C22H26F6N6O8PtS2", "space_group": "P-1", "property": "Bader charges", "method": {"name": "r²SCAN+rVV10, with Bader's analysis of the density", "program": "our DFT code", "known_error": "In our tests on over 100 crystals, our DFT code's and VASP's mean charges of an element differed by 0.01 e in the median, and by about 0.3 e at most, in perchlorates, where our DFT code's match a calculation with all the electrons."}, "notes": ["Sites are numbered by element in the order of the structure's list, and are given only where an element's atoms differ by 0.05 e or more.", "A Bader charge is not an oxidation state: in a salt it's usually smaller, and in an alloy it also counts how the atoms share the space.", "Our own script averages the atoms' charges, and gives any maximum of the density on a bond between two like atoms of a non-metal or metalloid to those atoms.", "The values leave out spin–orbit coupling.", "The remaining notes are on the crystal's structure and ground state.", "In a crystal of molecules, the gap in r²SCAN+rVV10 was typically 35 to 45% narrower than by G₀W₀ in our tests.", "With spin–orbit coupling a gap in r²SCAN+rVV10 is usually too narrow, so it needn't be nearer the real one than the gap without."], "caution": "The crystal's structure or ground state is in some doubt; see the notes after the results.", "values": {"mean_charges_e": {"N": -1.09, "H": 0.17, "Pt": 0.92, "C": 0.38, "O": -1.26, "S": 3.51, "F": -0.68}, "charges_of_unlike_sites_e": {"N1": -0.71, "N2": -1.25, "N3": -1.33, "H1": 0.07, "H2": 0.09, "H3": 0.08, "H4": 0.45, "H5": 0.52, "H6": 0.04, "H7": 0.06, "H8": 0.06, "H9": 0.09, "H10": 0.52, "H11": 0.05, "H12": 0.11, "H13": 0.02, "C1": -0.03, "C2": -0.02, "C3": 1.8, "C4": -0.03, "C5": 1.24, "C6": -0.03, "C7": -0.03, "C8": -0.03, "C9": 1.33, "C10": -0.03, "C11": 0.03, "O1": -1.41, "O2": -1.4, "O3": -0.82, "O4": -1.39}, "mean_basin_volumes_Å3": {"N": 13.7, "H": 5.5, "Pt": 20.7, "C": 9.2, "O": 16.8, "S": 4.8, "F": 15.3}}, "structure": {"cell": {"a": 7.681, "b": 9.507, "c": 10.12, "alpha": 96.37, "beta": 103.27, "gamma": 98.98}, "sites": [["N", "2i", 0.1757, 0.867, 0.9926], ["N", "2i", 0.2117, 0.0934, 0.1557], ["N", "2i", 0.3305, 0.6897, 0.9277], ["H", "2i", 0.0931, 0.678, 0.6466], ["H", "2i", 0.1104, 0.3758, -0.0023], ["H", "2i", 0.1955, 0.4663, 0.5032], ["H", "2i", 0.2173, 0.1809, 0.2245], ["H", "2i", 0.3158, 0.5888, 0.8753], ["H", "2i", 0.3396, 0.7634, 0.5405], ["H", "2i", 0.3938, 0.5294, 0.1465], ["H", "2i", 0.3608, 0.9184, 0.7657], ["H", "2i", 0.4375, 0.5743, 0.3965], ["H", "2i", 0.4519, 0.7366, 0.9948], ["H", "2i", 0.4234, 0.214, 0.4238], ["H", "2i", 0.4655, 0.0122, 0.6594], ["H", "2i", 0.4574, 0.6895, 0.6793], ["Pt", "1a", 0, 0, 0], ["C", "2i", 0.0075, 0.6598, 0.8324], ["C", "2i", 0.015, 0.3665, 0.3093], ["C", "2i", 0.03, 0.172, 0.6738], ["C", "2i", 0.1287, 0.3981, 0.1078], ["C", "2i", 0.1803, 0.7437, 0.9217], ["C", "2i", 0.1761, 0.4493, 0.3926], ["C", "2i", 0.2874, 0.4832, 0.1916], ["C", "2i", 0.3117, 0.5083, 0.3334], ["C", "2i", 0.3543, 0.0358, 0.1726], ["C", "2i", 0.4625, 0.7817, 0.624], ["C", "2i", 0.4744, 0.9214, 0.7168], ["O", "2i", 0.2504, 0.4187, 0.7572], ["O", "2i", 0.3148, 0.2187, 0.8816], ["O", "2i", 0.3528, 0.9204, 0.0857], ["O", "2i", 0.3617, 0.2199, 0.6494], ["S", "2i", 0.2667, 0.2674, 0.749], ["F", "2i", 0.0303, 0.7964, 0.4524], ["F", "2i", 0.0195, 0.0293, 0.6631], ["F", "2i", 0.0824, 0.79, 0.2508]], "relaxed_in": "r²SCAN+rVV10", "starting_structure": "a measured one from the Crystallography Open Database"}, "ground_state": {"method": "r²SCAN+rVV10", "program": "our DFT code", "energy_above_hull_meV_per_atom": 309, "magnetic_order": "none"}, "notes_on_the_results": {"notes": ["The basins leave out 3% of the cell, where the density is under 0.001 electrons per bohr³.", "The remaining notes are on the crystal's structure and ground state.", "The ground state's band edges weren't searched for again with spin–orbit coupling, so its gap with that may be too wide."]}, "run_times": {"this_property": ["Our DFT code, r²SCAN+rVV10 single point with Bader charges (71 atoms, 60 k-points): 90 s on 16 vCPUs (Intel Xeon)."]}}